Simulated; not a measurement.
{"formula": "LiBS2O8", "space_group": "Pc", "property": "Bader charges", "method": {"name": "r²SCAN, with Bader's analysis of the density", "program": "our DFT code", "known_error": "In our tests on over 100 crystals, our DFT code's and VASP's mean charges of an element differed by 0.01 e in the median, and by about 0.3 e at most, in perchlorates, where our DFT code's match a calculation with all the electrons."}, "notes": ["Sites are numbered by element in the order of the structure's list, and are given only where an element's atoms differ by 0.05 e or more.", "A Bader charge is not an oxidation state: in a salt it's usually smaller, and in an alloy it also counts how the atoms share the space.", "Our own script averages the atoms' charges, and gives any maximum of the density on a bond between two like atoms of a non-metal or metalloid to those atoms.", "The remaining notes are on the crystal's structure and ground state.", "The gap in r²SCAN is typically 20 to 30% too narrow, by our tests."], "structure": {"cell": {"a": 7.663, "b": 9.401, "c": 8.484, "beta": 92.72}, "sites": [["Li", "2a", 0, 0.1244, 0], ["Li", "2a", 0.4849, 0.3319, 0.8343], ["B", "2a", 0.4963, 0.1469, 0.3625], ["B", "2a", 0.9812, 0.3981, 0.4844], ["S", "2a", 0.3356, 0.3768, 0.4791], ["S", "2a", 0.4091, 0.0576, 0.0633], ["S", "2a", 0.8484, 0.1612, 0.345], ["S", "2a", 0.8825, 0.3887, 0.787], ["O", "2a", 0.1537, 0.4283, 0.4249], ["O", "2a", 0.2267, 0.0334, 0.0269], ["O", "2a", 0.337, 0.3234, 0.6378], ["O", "2a", 0.3569, 0.2535, 0.3618], ["O", "2a", 0.447, 0.0417, 0.241], ["O", "2a", 0.4553, 0.4888, 0.4472], ["O", "2a", 0.4813, 0.1877, 0.0062], ["O", "2a", 0.5162, 0.0706, 0.5121], ["O", "2a", 0.6611, 0.2197, 0.3347], ["O", "2a", 0.7122, 0.3375, 0.738], ["O", "2a", 0.8501, 0.0149, 0.3923], ["O", "2a", 0.8539, 0.4764, 0.3837], ["O", "2a", 0.9271, 0.1965, 0.2002], ["O", "2a", 0.9371, 0.2459, 0.4815], ["O", "2a", 0.9779, 0.4489, 0.647], ["O", "2a", 0.9967, 0.2917, 0.8718]], "relaxed_in": "r²SCAN", "starting_structure": "a calculated one from the Materials Project"}, "values": {"mean_charges_e": {"Li": 0.92, "B": 2.46, "S": 4.1, "O": -1.45}, "charges_of_unlike_sites_e": {"O1": -1.49, "O2": -1.42, "O3": -1.41, "O4": -1.47, "O5": -1.49, "O6": -1.41, "O7": -1.41, "O8": -1.48, "O9": -1.47, "O10": -1.42, "O11": -1.42, "O12": -1.48, "O13": -1.42, "O14": -1.48, "O15": -1.48, "O16": -1.42}, "mean_basin_volumes_Å3": {"Li": 3.3, "B": 1.1, "S": 3.5, "O": 16.4}}, "ground_state": {"method": "r²SCAN", "program": "our DFT code", "energy_above_hull_meV_per_atom": 0, "magnetic_order": "none"}, "notes_on_the_results": {"notes": ["The basins leave out 6% of the cell, where the density is under 0.001 electrons per bohr³."]}, "run_times": {"this_property": ["Our DFT code, r²SCAN single point with Bader charges (48 atoms, 72 k-points): 54 s on 16 vCPUs (AMD EPYC)."]}}